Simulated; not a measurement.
{"formula": "C7H11N3O3", "space_group": "P-1", "property": "refractive index and optical absorption", "method": {"name": "r²SCAN+rVV10 by independent particles, moved to HSE06's gap, without excitons, local fields, phonons or spin–orbit coupling", "program": "dft", "known_error": "In our tests on three crystals of molecules or rare-gas atoms the refractive index was 6 to 9% too high, partly because their relaxed cells are denser than the measured ones."}, "notes": ["Local fields, which are strong in a molecule or a molecular ion, would lower the index most along its bonds, and can halve the birefringence, though they hardly changed a carbonate's.", "The onsets rest on HSE06's gap, which is too narrow in such crystals, and leave out excitons, which lower a real edge and so take back much of that error, or reverse it. In our two tests, that gap lay 0.3 and 0.4 eV above the measured edge of absorption.", "Coordinates of k are in the reciprocal axes of the conventional cell.", "The remaining notes are on the crystal's structure and ground state.", "In a crystal of molecules, the gap in r²SCAN+rVV10 was typically 35 to 45% narrower than by G₀W₀ in our tests."], "structure": {"cell": {"a": 6.432, "b": 7.66, "c": 9.589, "alpha": 105.45, "beta": 105.65, "gamma": 104.64}, "sites": [["C", "2i", 0.0636, 0.1972, 0.2388], ["C", "2i", 0.1009, 0.1829, 0.3801], ["C", "2i", 0.2224, 0.5399, 0.346], ["C", "2i", 0.2515, 0.3814, 0.6631], ["C", "2i", 0.264, 0.5322, 0.4919], ["C", "2i", 0.3491, 0.5876, 0.736], ["C", "2i", 0.4332, 0.6954, 0.9051], ["H", "2i", 0.012, 0.9285, 0.8667], ["H", "2i", 0.0549, 0.0467, 0.3976], ["H", "2i", 0.0678, 0.265, 0.8435], ["H", "2i", 0.0818, 0.3715, 0.1095], ["H", "2i", 0.1821, 0.8063, 0.1501], ["H", "2i", 0.2683, 0.676, 0.3277], ["H", "2i", 0.3522, 0.6087, 0.9625], ["H", "2i", 0.4159, 0.1271, 0.7262], ["H", "2i", 0.3803, 0.2661, 0.0412], ["H", "2i", 0.473, 0.9353, 0.6862], ["H", "2i", 0.3969, 0.8297, 0.9285], ["O", "2i", 0.0185, 0.7312, 0.086], ["O", "2i", 0.2125, 0.2479, 0.7177], ["O", "2i", 0.4583, 0.9227, 0.2745], ["N", "2i", 0.1221, 0.3742, 0.2227], ["N", "2i", 0.1996, 0.3508, 0.5079], ["N", "2i", 0.3548, 0.6739, 0.6314]], "relaxed_in": "r²SCAN+rVV10", "starting_structure": "a measured one from the Crystallography Open Database"}, "values": {"refractive_index_at_long_wavelengths": 1.88, "electronic_permittivity": 3.53, "refractive_index_at_589_nm": 2.08, "refractive_index_at_589_nm_by_polarisation": {"at 7° from a": 1.59, "at 21° from b": 1.86, "nearly perpendicular to the ab plane": 2.64}, "birefringence_at_long_wavelengths": 0.693, "birefringence_at_589_nm": 1.049, "abbe_number": 3.1, "onset_of_direct_absorption_at_1_per_μm_eV": 2.79, "onset_above_band_gap_eV": 0.04, "onset_of_direct_absorption_at_10_per_μm_eV": 2.83, "direct_absorption_at_589_nm_per_μm": 0, "efficiency_of_an_ideal_solar_cell_0.5_μm_thick_by_direct_absorption_percent": 5.1}, "ground_state": {"method": "r²SCAN+rVV10", "program": "dft", "energy_above_hull_meV_per_atom": 167, "magnetic_order": "none"}, "notes_on_the_results": {"notes": ["Every transition is moved up by 0.63 eV, which makes the least direct gap 2.79 eV, as in HSE06. The band gap in HSE06 is 2.75 eV, and without phonons nothing is absorbed between the two.", "The transition across r²SCAN+rVV10's least direct gap, at the zone-boundary point k = (0.5, 0, −0.5), is forbidden or nearly so: its Kane energy 2|p|²/m is under 0.01 eV. The first transition at that point whose mean Kane energy is 1 eV or more lies 1.90 eV higher. But absorption is strong just above that gap, so the transition across the least direct gap doesn't describe the edge.", "Some polarisation reaches 1 per μm at 2.79 eV, and at 2.99 eV all of them do, a spread of 0.20 eV. The first polarisation lies at 36° from c and the last at 15° from b, 74° apart.", "Up to 10 eV, the mean ε₂, smoothed by 0.1 eV, has 5 peaks, of which the lowest in energy and the most prominent are 8.5 at 3.0 eV, 3.3 at 4.6 eV, 4.5 at 6.1 eV and 1.4 at 9.6 eV.", "Sunlight (AM1.5G) offers 3.5 mA/cm² above the band gap of 2.75 eV, of which a film 500 nm thick on a mirror, with no reflection at its front, absorbs 2.3. With only the radiative loss of a perfect absorber with that gap, a film's efficiency would be 5.1%."]}, "run_times": {"this_property": ["HSE06 single point with band energies (48 atoms, 36 k-points, bands at 7 k-points): 23 s on 32 vCPUs (AMD EPYC).", "r²SCAN+rVV10 single point with independent-particle optics (48 atoms, 60 k-points, 179 bands, k·p interpolation between the k-points): 34 s on 16 vCPUs (AMD EPYC).", "r²SCAN+rVV10 single point with independent-particle optics (48 atoms, 60 k-points, 1 k-point for the optics, 61 empty bands): 24 s on 16 vCPUs (AMD EPYC).", "Together these used 28 vCPU-minutes."]}}